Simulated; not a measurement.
{"material": "amorphous SiO₂/largely crystalline HfO₂ with an oxide layer of 50% Ga and 50% Po", "family": "dipole layers between amorphous silica and largely crystalline hafnia", "design": {"dopant": "Ga", "codopant": "Po", "share": 50}, "added_cations_1e14_per_cm2": {"Ga": 3.63, "Po": 3.63}, "method": "Learned potentials made this structure. NEP89 quenched the two films, and PET-MAD relaxed them, and then, with every mass set to 25 u, melted the middle of the stack at 5000 K, held it at 3200 K for 4.5 ps, cooled it to 1400 K in 9 ps and then to 100 K, and relaxed it. r²SCAN at 500 eV (PAW, Γ point, dipole correction) then relaxed it for up to 12 steps, towards 0.12 eV/Å. Atoms tagged 0 stayed where the potentials put them, and those tagged 2 moved as one body. The undoped stacks' and crystalline oxides' values were calculated beforehand in the DFT code, with the same PAW files. A threshold shift is the vacuum step of a blank, which is the same stack with a layer of HfO₂, less this stack's.", "check_against_measurements": "This method missed its check: for six elements, differences between mean shifts were 0.32 V off, where 0.25 was allowed and predicting no change gives 0.44. That supports a large change's direction, and not its size. The other quantities are unchecked. No measured shift was compared for Ga. No measured shift was compared for Po.", "limits": "There is no silicon channel, gate metal or fixed charge, and the layer was put at the interface by hand. The potentials have no explicit long-range electrostatics. PET-MAD's energies favour large dipoles more than r²SCAN's do, so it probably exaggerates differences between layers. The slab's free faces can set its gap. The melt's height is fixed by an assumed volume for each oxide, which the added thickness mostly repeats.", "note": "This is one small glass. Its step scatters from glass to glass by 0.6 to 1.2 V, depending on the layer, so only the mean of many is a prediction. A state's shares are as the DFT code divides it among the atoms, and another division would give other shares.", "zero_of_the_shifts": "The blank only adds HfO₂ to HfO₂, which should shift nothing, yet its vacuum step lies 0.26 ± 0.05 V from that of the stack with no layer, for an unknown cause. So the zero of these shifts is unsure by about that much, and those from the blank were mostly more negative than the measured ones.", "threshold_shift_of_all_cells_V": {"mean": -0.516, "standard_error": 0.066, "cells": 127, "mean_from_the_stack_with_no_layer": -0.252}, "r2SCAN": {"vacuum_step_hafnia_less_silica_eV": -0.409, "slab_gap_eV": 2.702, "highest_filled_state_shares": {"O": 0.94, "Si": 0.0, "Hf": 0.05, "Po": 0.0, "Ga": 0.0}, "lowest_empty_state_shares": {"O": 0.47, "Si": 0.04, "Hf": 0.01, "Po": 0.47, "Ga": 0.0}, "threshold_shift_V": -1.019, "largest_force_left_eV_per_angstrom": 0.083, "dopants": {"Ga": {"effective_coordination_number": 4.25, "oxygen_bond_angstrom": 1.886, "share_of_its_oxygens_on_Si": 0.2, "share_of_its_oxygens_on_Hf": 0.73}, "Po": {"effective_coordination_number": 3.65, "oxygen_bond_angstrom": 2.078, "share_of_its_oxygens_on_Si": 0.47, "share_of_its_oxygens_on_Hf": 0.53}}, "Si_O_Si_bridges": 38, "oxygens_on_one_Si": 20, "O_O_bonds": 0}, "structure_from_the_learned_potentials": {"cell_angstrom": [10.5, 10.5, 29.0], "elements": "O Si Si Si O O O Si O O O Si Si O Si O Si Si Si O Si O O Si O O O Si Si O O O O O Si O O Si O O Si O O O O Si O O Si O O O O Si O Si O O O Si Si O O Si O O O O O O O O O O O O O O O Hf O O O Hf O O O Hf O O Hf O Hf O O O O Hf O O O Hf O O Hf O O Hf Hf Hf O O O Hf O Hf O O O O O Hf Hf Hf Hf O O O Hf Hf O O Hf O O O Hf Hf Hf O Hf O O O Po O O Ga Ga O Po Po O O O O Po O Ga O O O O O O Ga", "tags": "0011110000011011100100011010011000111010011111001101010011111000110111101221211111121212122121112112222112212112212122121212211112221222112122211111111111111111111111", "positions_angstrom": [[3.377, 3.662, 5.81], [4.443, 4.417, 6.793], [6.912, 6.311, 8.985], [4.04, 2.128, 11.603], [6.684, 4.346, 13.306], [1.244, 6.314, 14.094], [4.053, 10.207, 8.258], [3.452, 9.07, 7.255], [10.32, 10.194, 5.623], [0.429, 7.787, 6.906], [9.6, 4.135, 7.121], [2.084, 6.465, 10.879], [4.959, 10.32, 9.617], [0.727, 4.237, 5.166], [4.011, 5.061, 15.521], [4.224, 0.895, 10.596], [7.778, 8.922, 15.133], [1.226, 7.245, 8.255], [0.24, 4.218, 8.24], [4.902, 1.874, 12.99], [5.361, 7.169, 6.738], [0.87, 9.965, 8.078], [9.397, 2.346, 5.132], [5.253, 6.976, 17.359], [0.714, 1.151, 10.053], [4.699, 8.564, 6.351], [8.256, 1.926, 10.588], [9.644, 3.925, 5.534], [10.428, 0.563, 8.753], [5.12, 8.946, 10.434], [9.053, 10.365, 9.228], [4.219, 6.012, 6.671], [7.773, 5.666, 7.765], [6.551, 6.678, 5.746], [0.984, 1.503, 11.622], [4.443, 3.526, 10.928], [10.092, 3.641, 9.565], [0.819, 9.331, 6.578], [2.434, 2.165, 11.908], [2.749, 7.837, 8.093], [1.814, 3.294, 6.012], [7.767, 7.209, 10.031], [0.714, 0.314, 12.655], [5.198, 5.964, 16.114], [3.103, 9.635, 17.985], [2.698, 6.903, 13.704], [6.019, 4.172, 6.401], [0.948, 5.666, 8.351], [7.827, 0.416, 10.118], [6.443, 0.447, 9.281], [9.992, 1.498, 7.5], [6.939, 2.388, 15.614], [1.41, 1.772, 5.602], [4.441, 4.656, 9.772], [2.364, 9.515, 6.127], [7.235, 5.285, 6.256], [1.179, 7.462, 9.927], [2.736, 7.326, 12.138], [7.894, 6.67, 12.726], [9.235, 3.186, 10.84], [8.028, 5.082, 12.85], [4.112, 3.984, 8.318], [5.928, 7.349, 8.266], [10.37, 1.303, 5.918], [5.968, 5.24, 9.764], [10.408, 2.754, 11.954], [1.483, 3.366, 7.61], [7.707, 9.932, 11.414], [1.255, 5.249, 11.552], [8.445, 4.448, 11.385], [3.37, 5.817, 10.096], [8.346, 4.826, 5.139], [5.1, 1.642, 20.24], [3.363, 5.323, 22.05], [10.362, 0.072, 22.047], [8.683, 1.238, 20.123], [6.862, 7.85, 21.86], [3.826, 6.885, 18.156], [6.522, 3.746, 18.299], [3.367, 8.177, 19.772], [10.48, 9.684, 18.18], [1.507, 1.665, 20.243], [1.255, 7.384, 17.645], [10.363, 3.849, 23.436], [1.731, 6.586, 20.125], [8.611, 2.555, 23.807], [8.552, 3.757, 19.831], [1.612, 1.186, 22.33], [8.765, 9.48, 13.99], [5.112, 7.808, 23.816], [3.363, 3.848, 23.433], [7.93, 9.883, 16.428], [5.114, 1.185, 22.33], [0.344, 4.521, 18.814], [4.298, 1.84, 17.704], [8.427, 9.073, 19.562], [3.361, 2.596, 21.846], [10.367, 0.028, 14.444], [6.587, 6.548, 18.234], [1.616, 4.995, 23.867], [3.362, 0.07, 22.044], [8.612, 6.441, 22.347], [1.612, 2.555, 23.801], [1.51, 0.342, 15.797], [2.091, 5.467, 18.447], [8.613, 10.252, 23.864], [10.363, 5.325, 22.054], [6.799, 7.84, 19.862], [10.362, 9.105, 23.442], [0.669, 4.5, 13.309], [3.227, 8.188, 14.598], [5.113, 2.554, 23.802], [10.355, 2.6, 21.849], [10.481, 8.073, 19.576], [5.113, 4.994, 23.866], [8.647, 0.036, 18.19], [10.354, 7.852, 21.861], [8.61, 7.809, 23.822], [5.534, 8.493, 16.89], [6.861, 2.598, 21.847], [3.345, 4.234, 19.341], [8.612, 1.188, 22.332], [6.991, 2.358, 19.743], [5.115, 6.437, 22.344], [6.864, 3.847, 23.435], [8.455, 6.542, 20.222], [5.072, 6.849, 20.371], [9.356, 6.923, 17.996], [5.006, 10.236, 17.726], [3.363, 9.103, 23.439], [6.865, 5.323, 22.052], [1.614, 10.25, 23.861], [10.356, 2.687, 19.453], [5.112, 10.25, 23.862], [1.61, 7.809, 23.814], [8.614, 4.996, 23.868], [8.24, 5.221, 18.493], [3.283, 2.358, 19.588], [6.863, 9.103, 23.442], [3.681, 5.622, 14.03], [1.613, 6.438, 22.344], [6.864, 0.07, 22.047], [3.36, 7.848, 21.859], [1.608, 9.059, 20.078], [6.778, 8.099, 11.61], [9.365, 1.938, 17.754], [6.711, 0.92, 18.241], [5.73, 2.793, 16.967], [8.788, 2.775, 16.121], [4.697, 3.558, 15.411], [4.488, 9.745, 14.009], [10.106, 6.832, 16.092], [9.306, 4.74, 13.81], [2.754, 4.854, 16.509], [8.165, 7.404, 15.547], [0.336, 8.756, 15.614], [2.429, 2.195, 16.099], [6.317, 8.886, 14.271], [1.473, 9.316, 17.112], [5.231, 9.243, 19.498], [1.656, 2.374, 17.943], [1.403, 3.232, 14.588], [4.544, 0.282, 15.666], [9.57, 1.699, 14.915], [8.807, 4.503, 16.71], [5.951, 2.95, 14.095]]}, "structure_after_r2SCAN": {"cell_angstrom": [10.5, 10.5, 29.0], "elements": "O Si Si Si O O O Si O O O Si Si O Si O Si Si Si O Si O O Si O O O Si Si O O O O O Si O O Si O O Si O O O O Si O O Si O O O O Si O Si O O O Si Si O O Si O O O O O O O O O O O O O O O Hf O O O Hf O O O Hf O O Hf O Hf O O O O Hf O O O Hf O O Hf O O Hf Hf Hf O O O Hf O Hf O O O O O Hf Hf Hf Hf O O O Hf Hf O O Hf O O O Hf Hf Hf O Hf O O O Po O O Ga Ga O Po Po O O O O Po O Ga O O O O O O Ga", "tags": "0011110000011011100100011010011000111010011111001101010011111000110111101221211111121212122121112112222112212112212122121212211112221222112122211111111111111111111111", "positions_angstrom": [[3.377, 3.662, 5.81], [4.443, 4.417, 6.793], [6.902, 6.312, 9.002], [3.886, 2.141, 11.572], [6.376, 4.334, 13.199], [0.758, 6.497, 13.996], [4.053, 10.207, 8.258], [3.452, 9.07, 7.255], [10.32, 10.194, 5.623], [0.429, 7.787, 6.906], [9.6, 4.135, 7.121], [1.986, 6.483, 10.865], [4.919, 10.34, 9.629], [0.727, 4.237, 5.166], [3.479, 5.075, 15.502], [4.162, 0.935, 10.555], [7.199, 9.056, 15.075], [1.226, 7.245, 8.255], [0.24, 4.218, 8.24], [4.688, 1.872, 12.974], [5.361, 7.169, 6.738], [0.87, 9.965, 8.078], [9.397, 2.346, 5.132], [4.606, 7.093, 17.294], [0.627, 1.157, 10.082], [4.699, 8.564, 6.351], [8.183, 1.987, 10.436], [9.644, 3.925, 5.534], [10.428, 0.563, 8.753], [5.075, 8.996, 10.512], [9.022, 10.367, 9.138], [4.219, 6.012, 6.671], [7.773, 5.666, 7.765], [6.551, 6.678, 5.746], [0.806, 1.52, 11.662], [4.271, 3.557, 10.925], [10.042, 3.715, 9.566], [0.819, 9.331, 6.578], [2.294, 2.08, 11.917], [2.749, 7.837, 8.093], [1.814, 3.294, 6.012], [7.72, 7.234, 10.051], [0.414, 0.37, 12.701], [4.609, 6.06, 16.065], [2.445, 9.765, 17.948], [2.267, 6.993, 13.686], [6.019, 4.172, 6.401], [0.948, 5.666, 8.351], [7.813, 0.452, 10.021], [6.398, 0.428, 9.246], [9.992, 1.498, 7.5], [6.486, 2.477, 15.598], [1.41, 1.772, 5.602], [4.378, 4.688, 9.774], [2.364, 9.515, 6.127], [7.235, 5.285, 6.256], [1.112, 7.495, 9.896], [2.517, 7.404, 12.131], [7.613, 6.641, 12.724], [9.124, 3.241, 10.785], [7.749, 5.058, 12.826], [4.112, 3.984, 8.318], [5.928, 7.349, 8.266], [10.37, 1.303, 5.918], [5.913, 5.26, 9.772], [10.257, 2.801, 11.924], [1.483, 3.366, 7.61], [7.773, 10.02, 11.34], [1.139, 5.273, 11.512], [8.299, 4.464, 11.375], [3.308, 5.859, 10.109], [8.346, 4.826, 5.139], [4.416, 1.762, 20.16], [2.66, 5.454, 21.993], [9.659, 0.204, 21.99], [7.972, 1.368, 20.045], [6.158, 7.982, 21.803], [3.177, 7.005, 18.081], [5.881, 3.887, 18.235], [2.694, 8.289, 19.721], [9.806, 9.791, 18.104], [0.82, 1.782, 20.187], [0.637, 7.468, 17.517], [9.66, 3.98, 23.379], [1.058, 6.704, 20.034], [7.908, 2.687, 23.75], [7.891, 3.896, 19.784], [0.909, 1.317, 22.273], [8.196, 9.615, 13.925], [4.408, 7.939, 23.758], [2.66, 3.979, 23.376], [7.293, 10.023, 16.361], [4.411, 1.316, 22.273], [-0.311, 4.64, 18.752], [3.646, 1.959, 17.626], [7.736, 9.208, 19.485], [2.658, 2.728, 21.789], [9.854, 0.123, 14.401], [5.941, 6.69, 18.176], [0.913, 5.127, 23.81], [2.659, 0.201, 21.987], [7.909, 6.572, 22.29], [0.908, 2.686, 23.743], [0.943, 0.416, 15.784], [1.442, 5.567, 18.378], [7.91, 10.383, 23.807], [9.66, 5.456, 21.997], [6.118, 7.968, 19.816], [9.658, 9.236, 23.385], [0.357, 4.613, 13.252], [2.776, 8.266, 14.589], [4.409, 2.686, 23.745], [9.652, 2.732, 21.792], [9.786, 8.195, 19.538], [4.41, 5.126, 23.808], [7.998, 0.173, 18.136], [9.65, 7.983, 21.804], [7.907, 7.94, 23.765], [4.866, 8.612, 16.811], [6.158, 2.73, 21.79], [2.671, 4.363, 19.323], [7.909, 1.32, 22.275], [6.31, 2.521, 19.713], [4.412, 6.568, 22.286], [6.161, 3.979, 23.378], [7.78, 6.674, 20.152], [4.381, 6.987, 20.304], [8.726, 7.048, 17.916], [4.337, 10.337, 17.674], [2.659, 9.235, 23.382], [6.161, 5.455, 21.995], [0.91, 10.382, 23.804], [9.691, 2.83, 19.435], [4.408, 10.382, 23.804], [0.907, 7.94, 23.757], [7.911, 5.128, 23.811], [7.593, 5.354, 18.437], [2.596, 2.488, 19.547], [6.16, 9.234, 23.384], [3.136, 5.635, 14.009], [0.91, 6.569, 22.287], [6.16, 0.202, 21.99], [2.657, 7.98, 21.801], [0.917, 9.164, 20.008], [6.792, 8.238, 11.608], [8.766, 2.059, 17.715], [6.039, 1.127, 18.106], [5.241, 2.744, 16.958], [8.306, 2.913, 16.075], [4.212, 3.603, 15.351], [3.95, 9.837, 13.953], [9.478, 6.935, 16.027], [8.985, 4.717, 13.835], [2.214, 4.88, 16.48], [7.561, 7.534, 15.475], [-0.315, 8.856, 15.55], [1.906, 2.25, 16.098], [5.759, 9.009, 14.169], [0.823, 9.401, 17.07], [4.583, 9.373, 19.428], [1.045, 2.523, 17.878], [1.081, 3.329, 14.451], [3.96, 0.394, 15.583], [9.131, 1.828, 14.882], [8.237, 4.65, 16.65], [5.557, 3.051, 14.1]]}, "run_times": ["melt and quench of 2 cells with the learned potential PET-MAD, 64 runs (166 atoms): 2,006 to 6,921 s each on 4 vCPUs (AMD EPYC, Intel Xeon).", "r²SCAN relaxation, 128 runs (166 atoms): 451 to 1,874 s each on 16 vCPUs (AMD EPYC, Intel Xeon).", "HSE06 single point, 4 runs (166 atoms): 658 to 1,834 s each on 16 vCPUs (AMD EPYC, Intel Xeon)."]}